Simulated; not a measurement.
{"formula": "Nb2Zn3Al", "space_group": "R-3m", "property": "relaxed structure and formation energy", "method": {"name": "r²SCAN", "program": "dft", "known_error": "On alloys and other crystals with few anions or none in our tests, it missed measured formation enthalpies by 0.05 eV per atom and volumes by 1.5% on average. Its competing phases and elements may have used one too. Put on one zero, their energies agreed within 0.13 meV per atom in nine of ten, but about one magnetic run in fifty ended in another state."}, "notes": ["A learned potential took the relaxation's first steps, and DFT finished it. No distortion of lower symmetry was looked for, except any that an order of spins or orbitals brings, so the crystal may be unstable against one.", "The hull is built from a list of measured and predicted phases of these elements, in the same method. Most of those were relaxed by a learned potential and then loosely by DFT, which in a few left the potential's cell as it was.", "In our tests the cohesive energies of 22 transition metals missed by 0.4 eV per atom on average, and a compound carries its elements' errors in proportion.", "The states at the Fermi level are averaged over about 0.1 eV.", "The formation energy is relative to bcc Nb, hcp Zn and fcc Al.", "Our list of phases has no other structure of this formula, so none was compared."], "structure": {"cell": {"a": 5.003, "c": 12.418}, "sites": [["Nb", "6c", 0, 0, 0.3728], ["Zn", "9d", 0.5, 0, 0.5], ["Al", "3a", 0, 0, 0]], "relaxed_in": "r²SCAN", "before_relaxation": {"source": "a calculated one from the Alexandria database", "space_group": "R-3m", "cell": {"a": 5.041, "c": 12.53}, "sites": [["Nb", "6c", 0, 0, 0.3721], ["Zn", "9d", 0.5, 0, 0.5], ["Al", "3a", 0, 0, 0]]}}, "values": {"formation_energy_eV_per_atom": -0.322, "energy_above_hull_meV_per_atom": 0, "cohesive_energy_eV_per_atom": 3.8, "band_gap_eV": 0.0, "states_at_fermi_level_per_eV_per_atom": 0.5, "unenhanced_sommerfeld_coefficient_mJ_per_K2_per_mol_of_atoms": 1.19, "density_g_per_cm3": 7.57, "volume_Å3_per_atom": 14.95, "magnetic_order": "none", "dimensions_of_bonding": 3, "is_polar": false, "nearest_neighbours_Å": {"Zn–Zn": 2.5, "Zn–Al": 2.52, "Nb–Al": 2.93}, "neighbours": {"Nb": "3 Al at 2.93 Å, 9 Zn (3 at 2.94 and 6 at 2.96 Å) and 4 Nb (3 at 3.05 and 1 at 3.16 Å)", "Zn": "4 Zn at 2.50 Å, 2 Al at 2.52 Å and 6 Nb (2 at 2.94 and 4 at 2.96 Å) [icosahedron]", "Al": "6 Zn at 2.52 Å and 6 Nb at 2.93 Å [icosahedron]"}, "lowest_mixture_of_other_formulas": [{"formula": "NbZn2", "space_group": "P6_3/mmc", "share_of_atoms": 0.5, "formation_energy_eV_per_atom": -0.232, "structure_is_from": "the Materials Project"}, {"formula": "NbZnAl", "space_group": "Imma", "share_of_atoms": 0.5, "formation_energy_eV_per_atom": -0.404, "structure_is_from": "Alexandria"}], "energy_above_that_mixture_meV_per_atom": -4}, "notes_on_the_results": {"notes": ["The relaxed crystal is itself among the listed phases, one from Alexandria.", "No lower state came from starting with parallel or opposed spins."]}, "run_times": {"relaxation_and_ground_state": ["The learned potential PET-MAD, first guess at the structure, which DFT may not use (6 atoms): 10 s on 4 vCPUs (Intel Xeon).", "r²SCAN single point, 12 runs: from 6 s (6 atoms, 7×7×7 k-mesh, light settings) to 14 s (6 atoms, 1,024 k-points) on 4 vCPUs (AMD EPYC), summing to 1.8 min.", "r²SCAN single point, 2 runs (12 atoms, spin-polarised, light settings): 7 s (216 k-points) and 10 s (256 k-points) on 16 vCPUs (AMD EPYC).", "r²SCAN relaxation (6 atoms, 432 k-points, 5 steps): 15 s on 4 vCPUs (AMD EPYC).", "r²SCAN single point with band energies (6 atoms, 8×8×8 k-mesh, bands at 247 k-points): 15 s on 4 vCPUs (AMD EPYC).", "Together these used 14 vCPU-minutes."]}}